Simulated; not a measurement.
{"formula": "La10Bi3Sb3", "space_group": "P-62m", "property": "magnetic ground state among collinear orders", "method": {"name": "r²SCAN+rVV10", "program": "dft", "known_error": "On metals with no moment on V to Ni or in an f shell in our tests, it told rightly whether a magnet has a net moment or is an antiferromagnet in 4 of 7, gave moments to 7 of 18 that have no magnetic order, and made weak magnets' moments several times too large. Its competing phases and elements may have used any of our builds. Put on one zero, their energies agreed within 0.13 meV per atom in nine of ten, but about one magnetic run in fifty ended in another state."}, "notes": ["The moments are spins alone, and a site's is that within a sphere whose radius is about 0.4 of its atom's shortest bond.", "A label such as La1 counts that element's sites, in the structure's order.", "The values with spin–orbit coupling rest on a further run, with no atom moved and the spins started along c. All the others leave it out.", "The polarisation is averaged over about 0.1 eV."], "caution": "Some of these results are doubtful; see the notes after them.", "values": {"magnetic_order": "ferromagnetic", "kind_of_order_is_decided_in_this_method": false, "net_moment_μB_per_formula_unit": 3.18, "magnetisation_T": 0.069, "site_moments_μB": {"La1": 0.13, "La2": 0.04, "La3": 0.27, "Bi": -0.03}, "spin_polarisation_at_fermi_level_percent": 2, "with_spin_orbit": {"sizes_of_spin_moments_μB": {"La": {"from": 0.06, "to": 0.27}}, "net_spin_moment_μB_per_formula_unit": 3.39}, "without_it_on_the_same_k_points": {"sizes_of_spin_moments_μB": {"La": {"from": 0.06, "to": 0.27}}, "net_spin_moment_μB_per_formula_unit": 3.35}, "list_of_orders": [{"order": "parallel spins", "energy_meV_per_magnetic_atom": 0}, {"order": "spins opposed in 1/3 of the La3–La3 pairs at 5.55 Å", "energy_meV_per_magnetic_atom": 1.8}, {"order": "spins opposed in 2/3 of the La3–La3 pairs at 5.55 Å", "energy_meV_per_magnetic_atom": 6.7}, {"order": "spins opposed in all of the La3–La3 pairs at 5.55 Å (0.2 μB on La)", "energy_meV_per_magnetic_atom": 7.7}]}, "structure": {"cell": {"a": 9.614, "c": 6.67}, "sites": [["La", "3f", 0.2545, 0, 0], ["La", "3g", 0.7471, 0, 0.5], ["La", "4h", "1/3", "2/3", 0.2561], ["Bi", "3f", 0.6155, 0, 0], ["Sb", "3g", 0.3832, 0, 0.5]], "relaxed_in": "r²SCAN+rVV10", "starting_structure": "a calculated one from the Alexandria database"}, "ground_state": {"method": "r²SCAN+rVV10", "program": "dft", "energy_above_hull_meV_per_atom": 16}, "notes_on_the_results": {"notes": ["By their coarse meshes of k-points, the list's energies can be several meV off.", "The magnetic order is undecided, since the lowest states are too close to rank with confidence. One of them has opposed spins and no net moment, and the values are for another. DFT often gives a metal weak moments that the real one lacks, so this one's may not be real.", "This is the lowest state found from 17 collinear starts. The list's distances and energies, per magnetic atom, are from rougher runs with fewer k-points, on the structure relaxed from parallel spins. With the full k-points, and relaxed only where that promised a gain, the best other state lies 3.7 meV per magnetic atom higher. The list leaves out the state without moments, which lies at +22. The atoms that count as magnetic here are 2/5 of the La."]}}